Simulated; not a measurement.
{"formula": "MgAl2C2", "space_group": "P-3m1", "property": "point defect", "of": {"defect": "V on Mg's site"}, "method": {"name": "HSE06 supercell at one k-point, with the atoms held where r²SCAN left them after a search in PBEsol, and corrected for its size", "program": "VASP 6.6.1, with our DFT code for the band gap and the permittivities, and pydefect 0.10.1 for the correction", "known_error": "Twelve levels of V to Ni in five semiconductors, none an oxide or halide, lay 0.2 eV too near the valence band on average and up to 0.75."}, "notes": ["Charges from +3 to −3 were calculated, in a supercell of 90 atoms whose images lie 10.1 Å apart. There, at one mean-value k-point, away from Γ, VASP relaxed 39 defect structures with PBEsol, and then, with r²SCAN, the best at each charge that the defect held. A relaxation stops, often at its first step in the second functional, once it is predicted to gain under 4 meV more in the first or 8 meV in the second, and that gain is counted. One that runs out of steps may have up to 50 meV left. The size correction (after Kumagai and Oba) uses a static permittivity of 15 to 30 by axis.", "Where V has a partly filled d or f shell, its levels are less sure, since its structures and spins come from semilocal functionals, and a hybrid too can misplace such a shell.", "Only the nearest neighbours are listed, so longer bonds may be left out.", "The remaining notes are on the crystal's structure and ground state.", "The gap in r²SCAN is typically 20 to 30% too narrow, by our tests."], "caution": "Some of these results are doubtful; see the notes after them.", "structure": {"cell": {"a": 3.373, "c": 5.785}, "sites": [["Mg", "1a", 0, 0, 0], ["Al", "2d", "1/3", "2/3", 0.3506], ["C", "2d", "1/3", "2/3", 0.7296]], "relaxed_in": "r²SCAN", "starting_structure": "a measured one from the Crystallography Open Database"}, "values": {"host_band_gap_eV": 2.49, "stable_charges": [1, 0], "transition_levels": [{"charges": "+1/0", "above_valence_band_eV": 0.4, "below_conduction_band_eV": 2.1}]}, "ground_state": {"method": "r²SCAN", "program": "our DFT code", "energy_above_hull_meV_per_atom": 0, "magnetic_order": "none"}, "notes_on_the_results": {"notes": ["VASP then ran HSE06 on six of the defect's structures and on the perfect cell, with the atoms held. Those are the states that were stable in r²SCAN or might become so, with any other spin that lay lowest in PBEsol but that neither of the two could hold, and the hybrid hasn't tested any other charge. The valence-band top is the perfect cell's highest level, moved by r²SCAN's step from its k-point to the true top, and the gap of 2.5 eV is HSE06's by our DFT code.", "As the Fermi level rises through the gap, the defect's charge goes from +1 to 0. (+1/0) lies 0.40 eV above the valence-band top and 2.10 eV below the conduction-band bottom. No negative state was found to be stable in the gap (though the crossing (0/−1) lies only 0.27 eV inside the conduction band).", "Counting from the valence-band top, the study from r²SCAN's energies, in the same gap, has (+2/+1) at 0.11 eV; (+1/0) at 0.65 eV.", "At a charge of +1, with two unpaired electrons and 93% of the atoms' spin on one V, it has 6 C at 2.41 to 2.48 Å and 6 Al at 2.81 Å, where Mg had 6 C at 2.50 Å and 6 Al at 2.81 Å. At a charge of 0, with three unpaired electrons and 97% of the atoms' spin on one V, it has 6 C at 2.49 Å and 6 Al at 2.80 Å, where Mg had 6 C at 2.50 Å and 6 Al at 2.81 Å.", "In HSE06 some of the charge is in a band at a charge of −3, so that state is left out.", "HSE06 often makes so wide a gap too narrow, by a few tenths of an eV or, in the widest, by over 2 eV, so levels may lie further from one edge or both than is given, and one just inside the true gap may be missed."]}, "run_times": {"this_property": ["Our DFT code, r²SCAN single point (5 atoms, 196 k-points): 5 s on 4 vCPUs (AMD EPYC).", "Our DFT code, HSE06 single point with band energies (5 atoms, 196 k-points, bands at 3 k-points): 16 s on 16 vCPUs (AMD EPYC).", "Our DFT code, r²SCAN single point with band energies (5 atoms, 375 k-points, bands at 4 k-points): 3 s on 4 vCPUs (Intel Xeon 6975P-C).", "Our DFT code, r²SCAN DFPT Γ-point phonons, permittivity and Born charges with their ground state (5 atoms, 196 k-points, further k-points of its own for the field's response): 10 s on 4 vCPUs (AMD EPYC 9R45).", "pydefect, finite-size charge corrections, 48 runs: 1 to 4 s each on 4 vCPUs (AMD EPYC), summing to 2.1 min.", "Its runs, timed or not, include those on the perfect crystal, and the semilocal search for the defect's structures."]}}